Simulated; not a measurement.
{"formula": "Cs3AgO2", "space_group": "Pnnm", "property": "spin–orbit splittings at the band edges", "method": {"name": "r²SCAN with spin–orbit coupling", "program": "dft", "known_error": "In our tests on 11 semiconductors with no atom heavier than tellurium, r²SCAN's split-off energies were typically 5% under the measured ones (in Carrier and Wei, arXiv:cond-mat/0403409), while its gaps are usually too narrow, and its spin splittings have had only one test against measurement (Sakano et al., arXiv:1205.3005)."}, "notes": ["The bands, and so the gap, were made self-consistent with spin–orbit coupling, with no atom moved.", "The crystal has an inversion, which with time reversal keeps every level twofold, so no band's spins are split.", "Coordinates of k are in the reciprocal axes of the conventional cell.", "The remaining notes are on the crystal's structure and ground state.", "r²SCAN+rVV10 puts Cu's and Ag's filled d levels too high, so such a compound's gap is typically 0.8 to 1.5 eV too narrow, and can close."], "structure": {"cell": {"a": 6.1, "b": 12.005, "c": 4.593}, "sites": [["Cs", "2a", 0, 0, 0], ["Cs", "4g", 0.3784, 0.2468, 0], ["Ag", "2c", 0, 0.5, 0], ["O", "4g", 0.234, 0.6187, 0]], "relaxed_in": "r²SCAN+rVV10", "starting_structure": "a calculated one from the Open Quantum Materials Database"}, "values": {"r²SCAN_gap_without_the_coupling_eV": 1.99, "r²SCAN_gap_with_the_coupling_eV": 1.97, "valence_top_at": "zone-boundary point k = (0, 0.5, 0.5)", "conduction_bottom_at": "zone-boundary point k = (0, 0.5, 0.5)", "valence_spin_splitting_meV": 0, "valence_spin_splitting_coefficient_α_eV_Å": 0, "conduction_spin_splitting_meV": 0, "conduction_spin_splitting_coefficient_α_eV_Å": 0}, "ground_state": {"method": "r²SCAN+rVV10", "program": "dft", "energy_above_hull_meV_per_atom": 23, "magnetic_order": "none"}, "notes_on_the_results": {"notes": ["Without the coupling, neither edge is a threefold level that lies clear of the other bands, so no split-off energy is given.", "The remaining notes are on the crystal's structure and ground state.", "The crystal lies 23 meV per atom above another structure of this formula, one built by analogy with a form of Cs₃AuO₂, in space group P2_1/c."]}, "run_times": {"this_property": ["r²SCAN single point, 2 runs (12 atoms): 10 s (36 k-points) and 26 s (126 k-points) on 4 vCPUs (Intel Xeon).", "r²SCAN single point with band energies (12 atoms, 36 k-points, bands at 68 k-points): 12 s on 16 vCPUs (Intel Xeon).", "r²SCAN single point with band energies (12 atoms, 36 k-points, bands at 16 k-points): 17 s on 4 vCPUs (Intel Xeon).", "r²SCAN+SOC single point with band energies (12 atoms, 36 k-points, with a search for the band edges over many further k-points): 20 s on 16 vCPUs (Intel Xeon).", "Together these used 12 vCPU-minutes."]}}